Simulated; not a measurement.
{"formula": "SbPS4", "space_group": "P-1", "property": "band gap", "method": {"name": "HSE06, without phonons or spin–orbit coupling, but for the values that name the coupling", "program": "dft", "known_error": "In our tests on 150 semiconductors to which it gave 1 to 4 eV, HSE06 missed the measured gap by 0.3 eV on average, and was up to about 1 eV too narrow in ionic ones."}, "notes": ["The change that spin–orbit coupling makes to the gap is from HSE06 made self-consistent with it.", "In our tests on 16 gaps under 4 eV, HSE06 with the coupling was 0.2 eV narrower than measured on average, and it can be 1 eV narrower in an ionic crystal.", "Coordinates of k are in the reciprocal axes of the conventional cell."], "values": {"band_gap_eV": 2.75, "gap_type": "direct", "valence_top_at": "zone-boundary point k = (0.5, 0, 0)", "conduction_bottom_at": "zone-boundary point k = (0.5, 0, 0)", "least_direct_gap_eV": 2.75, "band_gap_with_spin_orbit_eV": 2.69, "least_direct_gap_with_spin_orbit_eV": 2.69}, "structure": {"cell": {"a": 6.322, "b": 13.014, "c": 22.477, "alpha": 89.91, "beta": 90.07, "gamma": 93.39}, "sites": [["Sb", "2i", 0.085, 0.4965, 0.3203], ["Sb", "2i", 0.1194, 0.773, 0.0878], ["Sb", "2i", 0.1436, 0.9837, 0.342], ["Sb", "2i", 0.3522, 0.9945, 0.8212], ["Sb", "2i", 0.385, 0.2706, 0.5869], ["Sb", "2i", 0.4142, 0.4834, 0.8418], ["P", "2i", 0.066, 0.4323, 0.1751], ["P", "2i", 0.114, 0.7965, 0.4467], ["P", "2i", 0.1411, 0.023, 0.1287], ["P", "2i", 0.3572, 0.9337, 0.6752], ["P", "2i", 0.3999, 0.2946, 0.9451], ["P", "2i", 0.4267, 0.5197, 0.6295], ["S", "2i", 0.0066, 0.5787, 0.1997], ["S", "2i", 0.0317, 0.76, 0.3612], ["S", "2i", 0.0502, 0.9126, 0.1895], ["S", "2i", 0.1194, 0.9032, 0.8997], ["S", "2i", 0.1548, 0.1983, 0.5022], ["S", "2i", 0.1578, 0.9253, 0.6037], ["S", "2i", 0.189, 0.1911, 0.9845], ["S", "2i", 0.2133, 0.6468, 0.8476], ["S", "2i", 0.2424, 0.6308, 0.6615], ["S", "2i", 0.1953, 0.8671, 0.7469], ["S", "2i", 0.2645, 0.4458, 0.5601], ["S", "2i", 0.2671, 0.4364, 0.943], ["S", "2i", 0.211, 0.3665, 0.2474], ["S", "2i", 0.282, 0.938, 0.4431], ["S", "2i", 0.2838, 0.9471, 0.0599], ["S", "2i", 0.2626, 0.424, 0.1036], ["S", "2i", 0.301, 0.6949, 0.4873], ["S", "2i", 0.2962, 0.4068, 0.3998], ["S", "2i", 0.3539, 0.1345, 0.1595], ["S", "2i", 0.3331, 0.7017, 0.0025], ["S", "2i", 0.3852, 0.1469, 0.348], ["S", "2i", 0.4526, 0.0795, 0.7004], ["S", "2i", 0.4726, 0.2599, 0.8594], ["S", "2i", 0.4906, 0.409, 0.6901]], "relaxed_in": "r²SCAN+rVV10", "starting_structure": "a measured one from the Crystallography Open Database"}, "ground_state": {"method": "r²SCAN+rVV10", "program": "dft", "energy_above_hull_meV_per_atom": 0, "band_gap_eV": 2.19, "band_gap_with_spin_orbit_eV": 2.15, "magnetic_order": "none"}, "run_times": {"this_property": ["HSE06 single point (72 atoms, 4 k-points): 58 s on 32 vCPUs (AMD EPYC).", "HSE06+SOC single point (72 atoms, 4 k-points): 3.8 min on 32 vCPUs (AMD EPYC).", "Together these used 2.5 vCPU-hours."]}}